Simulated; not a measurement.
{"formula": "Lu2Mn2O7", "space_group": "Fd-3m", "property": "effective masses", "method": {"name": "r²SCAN+U without spin–orbit coupling or phonons, as the bare bands' conductivity masses, averaged over each edge's carriers at 300 K", "program": "The DFT code and BoltzTraP2 26.3.1", "known_error": "We have no test on magnets, whose masses depend strongly on the functional and the U."}, "notes": ["The distance to the next band is the least at one k-point, among the states within 0.1 eV of the edge.", "A density-of-states mass is that of one band with both spins which would hold as many carriers.", "r²SCAN puts lutetium's filled 4f level too high, so it may form the valence top here or mix into it, where a real crystal's doesn't.", "The moments are held in their order, which a real crystal may have lost at 300 K. Another order, even of nearly the same energy, can halve or double a heavy mass.", "These masses can depend strongly on the U, and with the same U two codes differed by a quarter in one of our tests. Real carriers in such a crystal may hop as small polarons, which are left out.", "The remaining notes are on the crystal's structure and ground state.", "In our tests on oxides, the gap in r²SCAN with a U missed measured ones by 0.5 eV on average, and was about as often too wide as too narrow.", "r²SCAN+U can choose the wrong magnetic order, or give one to a crystal that really has none."], "caution": "Some of these results are doubtful; see the notes after them.", "structure": {"origin_choice": 2, "cell": {"a": 9.811}, "sites": [["Lu", "16c", 0, 0, 0], ["Mn", "16d", 0.5, 0.5, 0.5], ["O", "8a", 0.125, 0.125, 0.125], ["O", "48f", 0.4195, 0.125, 0.125]], "relaxed_in": "r²SCAN+U (U = 1.7 eV on Mn)", "starting_structure": "a calculated one from the Materials Project"}, "values": {"electron_mass_mₑ": 1.0, "electron_density_of_states_mass_mₑ": 1.0, "effective_density_of_conduction_states_at_300_K_per_cm3": 2.5e+19, "conduction_bottom_at": "Γ", "distance_to_the_next_conduction_band_of_its_spin_eV": 0.0, "distance_to_the_conduction_bottom_of_the_other_spin_eV": 1.22, "hole_mass_mₑ": 1.6, "hole_density_of_states_mass_mₑ": 4.4, "effective_density_of_valence_states_at_300_K_per_cm3": 2.3e+20, "valence_top_at": "X", "distance_to_the_next_valence_band_of_its_spin_eV": 0.0, "distance_to_the_valence_top_of_the_other_spin_eV": 0.02}, "ground_state": {"method": "r²SCAN+U", "program": "dft", "energy_above_hull_meV_per_atom": 0, "magnetic_order": "ferromagnetic"}, "notes_on_the_results": {"notes": ["Two bands of one spin meet at the conduction bottom.", "Two bands of one spin meet at the valence top.", "HSE06 puts the valence top at Γ, so the holes' masses may differ from these."]}, "run_times": {"this_property": ["r²SCAN+U single point with band energies, 7 runs (22 atoms, 6×6×6 k-mesh, spin-polarised): from 13 s (bands at 16 k-points) to 45 s (bands at 160 k-points) on 16 vCPUs (AMD EPYC), summing to 3.8 min.", "BoltzTraP2, band interpolation and Boltzmann transport (22 atoms, 10 bands, 180 irreducible k-points): 8 s on 4 vCPUs (AMD EPYC).", "Together these used 61 vCPU-minutes."]}}